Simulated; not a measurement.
{"formula": "NbPdCu4", "space_group": "F-43m", "property": "Bader charges", "method": {"name": "r²SCAN, with Bader's analysis of the density", "program": "our DFT code", "known_error": "In our tests on over 100 crystals, our DFT code's and VASP's mean charges of an element differed by 0.01 e in the median, and by about 0.3 e at most, in perchlorates, where our DFT code's match a calculation with all the electrons."}, "notes": ["A Bader charge is not an oxidation state: in a salt it's usually smaller, and in an alloy it also counts how the atoms share the space.", "Our own script averages the atoms' charges, and gives any maximum of the density on a bond between two like atoms of a non-metal or metalloid to those atoms.", "Electrons between the atoms, as in an electride, count as an atom's unless the density has a maximum there."], "values": {"mean_charges_e": {"Nb": 1.33, "Pd": -0.57, "Cu": -0.19}, "mean_basin_volumes_Å3": {"Nb": 14.0, "Pd": 17.1, "Cu": 11.6}}, "structure": {"cell": {"a": 6.764}, "sites": [["Nb", "4a", 0, 0, 0], ["Pd", "4c", 0.25, 0.25, 0.25], ["Cu", "16e", 0.6247, 0.6247, 0.6247]], "relaxed_in": "r²SCAN", "starting_structure": "a calculated one from the Alexandria database"}, "ground_state": {"method": "r²SCAN", "program": "our DFT code", "energy_above_hull_meV_per_atom": 16, "magnetic_order": "none"}, "run_times": {"this_property": ["Our DFT code, r²SCAN single point with Bader charges (6 atoms, 11×11×11 k-mesh): 13 s on 4 vCPUs (AMD EPYC)."]}}